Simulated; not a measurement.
{"formula": "AgGaS2", "space_group": "I-42d", "property": "the gap's shift by zero-point motion and by warming, and its slope", "method": {"name": "the gap with temperature, starting from the crystal as relaxed in r²SCAN", "program": "VASP 6.6.1; our DFT code; the learned potential PET-OMAD; the learned potential PET-MAD", "settings": {"functional": "r2SCAN"}, "run_in": "r²SCAN", "by_quantity": ["band gap: r²SCAN's gap plus its shift to 300 K, by r²SCAN's harmonic phonons, and in part a learned potential's expansion of a structure that it relaxed and DFT didn't", "slope of the gap with temperature, zero-point shift of the gap: r²SCAN's harmonic phonons, and in part a learned potential's expansion of a structure that it relaxed and DFT didn't"], "in_general": "Second-order perturbation theory (Allen, Heine and Cardona, non-adiabatic) shifts the ground state's band edges by PBEsol's or r²SCAN's harmonic phonons, corrected for long polar waves. Thermal expansion comes from a learned potential, which relaxes the crystal itself, and its effect from the ground state's method. Anharmonicity, spin–orbit coupling and excitons are omitted. PBE's zero-point shifts mostly lie within 25% of measured ones (Miglio and others, 2020), and slopes are usually too gentle. A run that names no functional takes r²SCAN where the tool allows that for the crystal, and otherwise PBEsol. In our tests on 15 crystals, r²SCAN's zero-point shifts were 40% over measured ones at the median. PBEsol's shifts are ABINIT's or Quantum ESPRESSO 7.5's, with our own pseudopotentials. r²SCAN's are VASP's, from displaced supercells. Our scripts join the sums and work out α, the expansion, supercells' force constants and, outside ABINIT, the longest waves."}, "caution": "Some of these results are doubtful; see the notes after them.", "values": {"zero-point_shift_of_the_gap_with_r²SCAN's_phonons_in_meV": -99, "shift_of_the_gap_at_300_K_from_the_static_crystal's_with_r²SCAN's_phonons_in_meV": -130, "change_of_the_gap_with_temperature_near_300_K_with_r²SCAN's_phonons_in_meV/K": -0.244, "change_of_the_gap_with_temperature_near_300_K_at_a_fixed_lattice_with_r²SCAN's_phonons_in_meV/K": -0.167, "zero-point_shift_of_the_gap_at_a_fixed_lattice_with_r²SCAN's_phonons_in_meV": -81, "shift_of_the_gap_at_300_K_at_a_fixed_lattice_with_r²SCAN's_phonons_in_meV": -99, "band_gap_at_300_K_with_r²SCAN's_phonons_in_eV": 1.44, "Fröhlich_coupling_α_of_the_more_strongly_coupled_carrier_with_r²SCAN's_phonons": 0.9}, "structure": {"cell": {"a": 5.758, "c": 10.384}, "sites": [["Ag", "4a", 0, 0, 0], ["Ga", "4b", 0, 0, 0.5], ["S", "8d", 0.2894, 0.25, 0.125]], "relaxed_in": "r²SCAN", "starting_structure": "a measured one from the Crystallography Open Database"}, "notes_on_the_results": {"notes": ["The gap with temperature, by the non-adiabatic theory of Allen, Heine and Cardona in VASP, with r²SCAN's electrons and harmonic phonons in the ground state's own cell. Between the ground state's band edges this calculation has a gap of 1.54 eV.", "At a fixed lattice, zero-point motion moves the valence edge (at Γ) by +42 meV and the conduction edge (at Γ) by −39, and so the gap by −81. At 300 K these are +32, −67 and −99 meV.", "For comparison, the long-range field of polar phonons alone would bind a hole by 33 meV (α = 0.87, with ⟨√m⟩² = 0.83 electron masses), and an electron by 15 meV (α = 0.41, with ⟨√m⟩² = 0.18 electron masses). That is Fröhlich's αħω, with ε∞ = 6.2, ε₀ = 9.1 and a mean polar phonon of 38 meV. The Born charges and ε∞ are by perturbation theory in our DFT code, with r²SCAN.", "The phonons' mean energy is 24 meV. The atoms' root mean square displacements along one axis at 0 and 300 K are, in pm: S 5.2 and 11.3; Ga 4.4 and 10.4; Ag 5.5 and 17.1.", "The thermal expansion is by the quasi-harmonic approximation to first order, in the learned potential PET-OMAD, on a structure that the potential relaxed and DFT didn't. Put on the ground state's own cell, it changes the volume by +0.58% at 0 K and +1.05% at 300 K, by which temperature it has changed a by +0.54% and c by −0.03%. In r²SCAN that moves the gap by −18 and −32 meV, with a slope of −0.077 meV/K near 300 K. A second learned potential, PET-MAD, gives its own expansion, likewise of a structure that it relaxed, by which the gap in r²SCAN moves by −15 and −21 meV, with a slope of −0.046 meV/K. Such potentials' expansions are typically 10 to 20% off measurement, and they often err on which axis expands more.", "In all, the gap lies −99 meV from the static crystal's at 0 K, and −130 meV at 300 K. Near 300 K it changes by −0.244 meV/K: −0.167 by vibrations and −0.077 by expansion. With r²SCAN's static gap of 1.57 eV, that leaves 1.44 eV at 300 K.", "The phonons were calculated in one supercell, of 64 atoms and with one wave vector for its electrons, and interpolated to a mesh of 16×16×16, with a correction for longer polar waves. Halving that mesh moves the shifts at 0 and 300 K by 11 and 0 meV, and the slope by 0.04 meV/K. The interpolation has the atoms' dipoles but not their quadrupoles, which overstates the piezoelectric coupling to sound, and can steepen the gap's fall by a few hundredths of a meV/K."], "on_the_method": {"caveats": ["A second learned potential, PET-MAD, gives its own expansion, likewise of a structure that it relaxed, by which the gap in r²SCAN moves by −15 and −21 meV, with a slope of −0.046 meV/K. Such potentials' expansions are typically 10 to 20% off measurement, and they often err on which axis expands more."]}}, "run_times": {"this_calculation": ["Our DFT code, r²SCAN single point, 8 runs (8 atoms): from 9 s to 21 s (both of those: 245 k-points) on 4 vCPUs (Intel Xeon), summing to 1.9 min.", "Our DFT code, r²SCAN DFPT permittivity and Born charges with their ground state (8 atoms, 5×5×5 k-mesh, 6×6×6 k-mesh for the field's response in a reduced basis): 4.8 min on 16 vCPUs (Intel Xeon).", "The learned potential PET-OMAD, relaxation, and quasi-harmonic phonons in supercells (8-atom unit cell): 2.6 min on 4 vCPUs (AMD EPYC).", "Our DFT code, r²SCAN single point with band energies, 7 runs (8 atoms, 75 k-points, bands at 37 k-points): 10 to 23 s each on 4 vCPUs (Intel Xeon), summing to 1.8 min.", "The learned potential PET-MAD, relaxation, and quasi-harmonic phonons in supercells (8-atom unit cell): 3.5 min on 4 vCPUs (AMD EPYC)."]}}